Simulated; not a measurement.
{"formula": "CuNiP2O7", "space_group": "C2", "property": "effective masses", "method": {"name": "r²SCAN+U without spin–orbit coupling or phonons, as the bare bands' conductivity masses, averaged over each edge's carriers at 300 K", "program": "The DFT code and BoltzTraP2 26.3.1"}, "notes": ["A carrier's mass is the harmonic mean over directions.", "The distance to the next band is the least at one k-point, among the states within 0.1 eV of the edge.", "The moments are held in their order, which a real crystal may have lost at 300 K. Another order, even of nearly the same energy, can halve or double a heavy mass.", "Values are capped at 50 mₑ. A heavier mass is only rough, and the interpolation's noise can make it far too light.", "These masses can depend strongly on the U, and with the same U two codes differed by a quarter in one of our tests. Real carriers in such a crystal may hop as small polarons, which are left out.", "The remaining notes are on the crystal's structure and ground state.", "r²SCAN binds monovalent Cu in oxides too weakly against divalent Cu and the metal, by about 0.1 eV for each Cu atom in our test against measurement. So it makes Cu₂O unstable against CuO and Cu, though the real one is stable.", "r²SCAN+U can choose the wrong magnetic order, or give one to a crystal that really has none."], "caution": "Some of these results are doubtful; see the notes after them.", "values": {"electron_mass_mₑ": 15, "electron_masses_by_direction_mₑ": {"along b": 7.9, "at 2° from [101]": 20, "at 21° from c": 49}, "electron_density_of_states_mass_mₑ": 16, "effective_density_of_conduction_states_at_300_K_per_cm3": 1.7e+21, "distance_to_the_next_conduction_band_of_its_spin_eV": 2.61, "hole_mass_mₑ": 8.2, "hole_masses_by_direction_mₑ": {"along a": 5.4, "along b": 5.8, "normal to the ab plane": "over 50"}, "hole_density_of_states_mass_mₑ": 7.1, "effective_density_of_valence_states_at_300_K_per_cm3": 4.7e+20, "distance_to_the_next_valence_band_of_its_spin_eV": 0.2}, "structure": {"cell": {"a": 6.587, "b": 8.198, "c": 4.51, "beta": 106.11}, "sites": [["Cu", "2a", 0, 0, 0], ["Ni", "2a", 0, 0.3746, 0], ["P", "4c", 0.2084, 0.6991, 0.4077], ["O", "2b", 0, 0.7418, 0.5], ["O", "4c", 0.1206, 0.1875, 0.282], ["O", "4c", 0.1941, 0.5412, 0.2371], ["O", "4c", 0.2314, 0.848, 0.2118]], "relaxed_in": "r²SCAN+U (U = 2.4 eV on Ni)", "starting_structure": "a calculated one from the Open Quantum Materials Database"}, "ground_state": {"method": "r²SCAN+U", "program": "dft", "energy_above_hull_meV_per_atom": 19, "magnetic_order": "antiferromagnetic"}, "notes_on_the_results": {"notes": ["Holes: 5.41 mₑ along a, 5.81 along b and 120 normal to the ab plane, with a harmonic mean of 8.21. Their density-of-states mass, with all bands and valleys, is 7.06 mₑ. At the edge's own wavevector, the next band of its spin lies 0.25 eV lower. Among the states within 0.1 eV of the edge, that vertical distance falls to about 0.20 eV.", "The gap of these bands, 1.30 eV, is well under HSE06's, 3.50, but HSE06 can overstate the gaps of such compounds, so either may be the nearer.", "The magnetic cell is twice as large as the crystal's primitive cell. That folds the bands, so the next band can be the same one, brought from another wavevector.", "The remaining notes are on the crystal's structure and ground state.", "The crystal lies 19 meV per atom above another structure of this formula, one built by analogy with a form of CuZnP₂O₇, in space group P-1.", "The crystal has moments on Cu, which has no U, and in our tests on such compounds the gap in r²SCAN+U was typically a third of HSE06's."], "on_the_method": {"known_error": "We have no test on magnets or on bands as narrow as its electrons' and holes', whose masses depend strongly on the functional and the U, and whose real carriers often hop as small polarons."}}, "run_times": {"this_property": ["r²SCAN+U single point with band energies, 5 runs (22 atoms, 180 k-points, spin-polarised): from 25 s (bands at 1 k-point) to 1.7 min (bands at 320 k-points) on 16 vCPUs (AMD EPYC), summing to 5.7 min.", "BoltzTraP2, band interpolation and Boltzmann transport (22 atoms, 8 bands, 268 irreducible k-points): 5 s on 4 vCPUs (Intel Xeon).", "Together these used 92 vCPU-minutes."]}}